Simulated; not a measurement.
{"material": "amorphous La₆₅Si₃₅ oxide", "family": "amorphous high-κ oxides", "design": {"base": "La", "second": "Si", "second_percent": 35, "third": null, "third_percent": 0, "fourth": null, "fourth_percent": 0, "nitrogen": 0}, "nominal_atomic_percent": {"La": 24.3, "O": 62.62, "Si": 13.08}, "method": "One cell of this glass, which learned potentials quenched from the melt and DFT then relaxed. One cell's values scatter about the glass's. Springs kept the hot anions from pairing. So fast a quench leaves more disorder than a real glass has, and the composition may really crystallise or unmix. VASP then calculated the cells in r²SCAN+rVV10 at one k-point, without spin. A cell counts as relaxed if no force is over 0.15 eV/Å. A learned potential proposes how the ions follow a strain or a field, and directions in which it slides are pinned. That can leave one cell's modulus a fifth too high. The moduli are Voigt's averages, an upper bound. Neighbours are counted within 1.32 times the cation's usual distance to its three nearest anions, and their means are over the cations. The mean bond length averages each kind of bond's median. The formation energy is from the elements' crystals and molecules, whose runs had their own cutoff and k-meshes, with no correction. The electrons' responses are plain r²SCAN's. The spectrum is of independent electrons on a finer mesh, with the empty bands raised by HSE06's shift. Tauc's line is fitted where α is 30,000 to 200,000 per cm, and no gap is given where it ends well below the cells' lowest transitions. The index is at 633 nm, from ε∞ in a finite field, with that spectrum's dispersion.", "check_against_measurements": {"summary": "Against measurements on dense films and bulk glasses of oxides and oxynitrides, this method's mean error, and its root-mean-square error in a change, were: density 1% low and 5% (45 cases); Young's modulus 18% low and 21% (29 cases); index 1% high and 3% (34 cases); dielectric constant κ 3% low and 37% (76 cases); Tauc gap 13% low and 23% (31 cases, and 1 with no value). Over amorphous materials of all sorts, they were 1% high and 2% for 50 bond lengths, and 1% high and 13% for 53 coordination numbers. No formation energy or thermal conductivity was compared.", "properties": {"density": {"bar": "met", "least_change_taken_as_resolved": "12%"}, "Young's modulus": {"bar": "missed, with an error in a change of 21% (23% among films), against a bar of 11% and 64% for predicting no change", "least_change_taken_as_resolved": "26%"}, "refractive index": {"bar": "missed, with an error in a change of 4.1% among films, against a bar of 3.5% and 19% for predicting no change", "least_change_taken_as_resolved": "7%"}, "dielectric constant κ": {"bar": "missed, with an error in a change of 37% (45% among films), against a bar of 15% and 90% for predicting no change", "least_change_taken_as_resolved": "57%"}, "Tauc gap": {"bar": "missed, with an error in a change of 23%, against a bar of 9% and 39% for predicting no change", "least_change_taken_as_resolved": "26%"}, "mean bond length": {"bar": "missed, with an error in a change of 2.7% among films, against a bar of 2% and 22% for predicting no change", "least_change_taken_as_resolved": "4%"}, "mean coordination number": {"bar": "missed, with an error in a change of 13% (15% among films), against a bar of 10% and 69% for predicting no change", "least_change_taken_as_resolved": "17%"}}}, "atoms_in_the_cell": {"La": 24, "O": 62, "Si": 13}, "density_g_per_cm3": 5.106, "youngs_modulus_gpa": 75.077, "mean_coordination": 5.784, "mean_bond_length_angstrom": 2.28, "formation_energy_ev_per_atom": -3.524, "static_dielectric_constant": 16.796, "refractive_index": 1.877, "tauc_gap_ev": 5.799, "bulk_modulus_gpa": 70.486, "shear_modulus_gpa": 28.385, "electronic_dielectric_constant": 3.442, "hse06_gap_between_levels_at_gamma_ev": 5.459, "failures": [], "structure_from_the_learned_potential": {"cubic_cell_side_angstrom": 11.529, "positions_angstrom": {"La": [[5.899, 11.424, 2.922], [9.851, 10.051, 2.556], [9.267, 0.631, 5.896], [1.141, 3.14, 5.993], [3.273, 7.925, 10.046], [6.771, 8.029, 4.814], [3.248, 1.135, 0.309], [9.48, 5.357, 6.289], [9.213, 10.43, 10.32], [2.424, 11.399, 4.116], [6.112, 2.53, 5.861], [0.847, 8.358, 7.257], [4.358, 5.649, 2.639], [0.71, 4.297, 2.651], [3.919, 6.377, 6.616], [6.824, 7.983, 8.681], [7.098, 8.222, 0.984], [0.837, 0.193, 8.227], [4.854, 4.558, 9.962], [4.253, 10.255, 7.02], [10.643, 7.082, 11.142], [10.053, 3.031, 11.126], [8.742, 3.345, 3.368], [6.893, 1.445, 9.325]], "O": [[2.891, 5.635, 10.893], [6.968, 9.383, 3.002], [5.448, 11.524, 11.525], [7.944, 5.934, 8.3], [0.953, 9.375, 9.627], [2.371, 1.891, 7.886], [10.319, 10.164, 7.5], [8.355, 10.384, 0.847], [7.101, 5.784, 10.934], [9.557, 5.143, 10.279], [0.398, 5.167, 0.367], [9.174, 1.228, 10.173], [7.721, 1.466, 7.283], [4.946, 1.028, 7.632], [2.076, 9.125, 0.433], [10.238, 7.683, 6.557], [11.032, 9.605, 0.237], [3.48, 1.945, 5.179], [0.936, 1.924, 3.797], [6.837, 5.991, 1.986], [8.681, 8.149, 10.417], [0.458, 6.554, 9.104], [5.452, 8.258, 6.732], [6.737, 10.535, 9.412], [3.533, 10.633, 1.968], [11.272, 7.527, 3.501], [1.999, 8.921, 3.102], [1.925, 10.558, 6.541], [2.231, 3.326, 0.544], [1.114, 4.007, 9.73], [7.965, 8.989, 6.846], [5.525, 8.788, 10.794], [1.806, 7.385, 5.257], [10.907, 2.385, 1.708], [11.315, 1.397, 6.681], [3.0, 8.185, 7.828], [8.097, 3.737, 0.984], [4.213, 2.198, 9.834], [3.717, 1.617, 2.621], [1.988, 5.157, 7.432], [7.251, 1.21, 4.266], [10.842, 4.091, 4.706], [9.883, 1.035, 3.596], [5.264, 3.451, 3.775], [8.814, 6.736, 4.281], [1.967, 6.347, 2.758], [4.536, 3.605, 7.685], [3.996, 10.398, 9.56], [4.593, 10.699, 4.704], [1.249, 0.064, 10.956], [5.048, 6.516, 4.574], [5.442, 4.223, 0.709], [7.416, 3.68, 9.585], [11.1, 4.351, 7.672], [9.378, 7.768, 1.816], [7.954, 3.909, 5.366], [0.355, 11.368, 2.423], [9.57, 9.854, 4.997], [2.78, 4.023, 3.77], [4.156, 7.979, 1.65], [10.064, 5.329, 2.382], [4.896, 6.543, 8.911]], "Si": [[3.801, 2.754, 3.801], [1.714, 4.555, 11.168], [8.062, 5.149, 9.691], [6.927, 4.846, 0.842], [11.314, 1.281, 2.862], [1.389, 7.493, 3.711], [3.925, 2.162, 8.2], [0.763, 5.074, 8.489], [9.836, 6.773, 3.04], [5.4, 10.379, 10.384], [9.521, 9.132, 6.467], [0.939, 10.018, 11.129], [3.04, 9.111, 1.81]]}}, "structure_relaxed_by_dft": {"cubic_cell_side_angstrom": 11.512, "positions_angstrom": {"La": [[5.903, 11.434, 2.874], [9.831, 10.028, 2.551], [9.27, 0.632, 5.889], [1.148, 3.134, 6.0], [3.266, 7.904, 10.052], [6.743, 8.048, 4.8], [3.229, 1.133, 0.304], [9.479, 5.344, 6.267], [9.206, 10.41, 10.303], [2.436, 11.377, 4.114], [6.093, 2.512, 5.84], [0.862, 8.321, 7.262], [4.341, 5.635, 2.631], [0.687, 4.3, 2.66], [3.927, 6.37, 6.613], [6.821, 7.975, 8.672], [7.088, 8.213, 0.976], [0.834, 0.176, 8.203], [4.838, 4.551, 9.95], [4.247, 10.249, 7.009], [10.61, 7.064, 11.124], [10.033, 3.018, 11.127], [8.695, 3.288, 3.365], [6.874, 1.43, 9.295]], "O": [[2.894, 5.635, 10.904], [6.987, 9.404, 2.989], [5.449, 0.013, 11.511], [7.933, 5.927, 8.264], [0.954, 9.359, 9.605], [2.358, 1.887, 7.885], [10.315, 10.149, 7.5], [8.345, 10.398, 0.843], [7.091, 5.772, 10.91], [9.54, 5.117, 10.244], [0.39, 5.174, 0.378], [9.171, 1.224, 10.137], [7.68, 1.403, 7.244], [4.937, 1.025, 7.616], [2.08, 9.121, 0.431], [10.247, 7.66, 6.554], [11.012, 9.578, 0.236], [3.475, 1.95, 5.177], [0.946, 1.914, 3.805], [6.827, 6.001, 1.984], [8.64, 8.146, 10.406], [0.491, 6.556, 9.13], [5.453, 8.261, 6.728], [6.723, 10.512, 9.387], [3.544, 10.62, 1.97], [11.245, 7.512, 3.496], [2.002, 8.912, 3.105], [1.936, 10.545, 6.491], [2.221, 3.319, 0.572], [1.119, 3.998, 9.73], [7.969, 8.963, 6.834], [5.507, 8.776, 10.78], [1.795, 7.365, 5.257], [10.899, 2.379, 1.712], [11.278, 1.42, 6.703], [3.014, 8.186, 7.83], [8.063, 3.72, 0.99], [4.215, 2.201, 9.82], [3.703, 1.605, 2.612], [1.998, 5.16, 7.432], [7.259, 1.249, 4.213], [10.829, 4.076, 4.717], [9.878, 1.008, 3.583], [5.258, 3.437, 3.75], [8.784, 6.752, 4.286], [1.962, 6.336, 2.746], [4.53, 3.606, 7.651], [3.975, 10.401, 9.554], [4.635, 10.71, 4.702], [1.235, 0.076, 10.928], [5.049, 6.497, 4.574], [5.411, 4.234, 0.713], [7.356, 3.673, 9.547], [11.084, 4.373, 7.669], [9.359, 7.748, 1.799], [7.939, 3.89, 5.367], [0.376, 11.331, 2.418], [9.586, 9.841, 4.985], [2.767, 4.025, 3.764], [4.158, 7.959, 1.641], [10.022, 5.304, 2.391], [4.892, 6.539, 8.915]], "Si": [[3.787, 2.75, 3.788], [1.71, 4.553, 11.173], [8.039, 5.129, 9.655], [6.905, 4.848, 0.845], [11.315, 1.265, 2.855], [1.381, 7.481, 3.707], [3.916, 2.166, 8.184], [0.772, 5.074, 8.495], [9.803, 6.756, 3.037], [5.384, 10.368, 10.371], [9.526, 9.111, 6.455], [0.935, 10.005, 11.11], [3.042, 9.096, 1.81]]}}, "run_times": ["melt and quench on the learned potential PET-MAD-S 1.6 (with VASP's single points, to correct its pressure), 6 runs (99 atoms): 4,130 to 14,236 s each on 4 vCPUs (AMD EPYC, Intel Xeon).", "r²SCAN+rVV10 relaxation in VASP, 6 runs (99 atoms): 595 to 1,470 s each on 16 vCPUs (AMD EPYC, Intel Xeon).", "r²SCAN response to a field in VASP, 4 runs (99 atoms): 2,711 to 4,017 s each on 16 vCPUs (AMD EPYC).", "r²SCAN+rVV10 force constants in VASP, 4 runs (99 atoms): 881 to 1,684 s each on 16 vCPUs (AMD EPYC, Intel Xeon).", "r²SCAN+rVV10 elastic constants in VASP, 6 runs (99 atoms): 1,146 to 3,810 s each on 16 vCPUs (AMD EPYC, Intel Xeon).", "HSE06 levels in VASP, 4 runs (99 atoms): 449 to 1,712 s each on 16 vCPUs (AMD EPYC, Intel Xeon).", "r²SCAN optical spectrum in VASP, 4 runs (99 atoms): 809 to 2,318 s each on 16 vCPUs (AMD EPYC, Intel Xeon)."]}